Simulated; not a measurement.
{"formula": "LiNd2HO3", "space_group": "Immm", "property": "lattice thermal conductivity", "of": {"temperature_K": 300}, "method": {"name": "the phonons' Boltzmann equation with three-phonon, four-phonon and isotope scattering, and wave-like tunnelling between branches, on forces from r²SCAN", "program": "Our DFT code, and phono3py 4.13, with our own scripts for the force constants, the four-phonon rates and the isotopes' scattering", "known_error": "In our test of r²SCAN near 300 K on 7 crystals with such strongly damped phonons, it was typically a factor of 1.4 from the measured value, and mostly too low. None of those was a metal or a magnet, or held hydrogen. Our first tests had four-phonon rates from the quartic constants alone. With this record's method, on r²SCAN's or r²SCAN+rVV10's forces from our DFT code, 68 crystals' conductivities near 300 K lay a median of 12% above their measured values, and missed them by a factor of 1.3 on average. Most of those have no molecular ion."}, "notes": ["The crystal is taken as perfectly ordered, and any mixing of its elements on one kind of site, as in a solid solution, would usually lower the conductivity, and greatly if their masses differ widely.", "The conductivity is a mean over directions, for the perfect lattice as it is at 0 K, whether or not that survives to this temperature.", "The force constants were fitted to the forces in 148 randomly displaced supercells, with Born charges found by perturbation theory in our DFT code with r²SCAN.", "The strongest bonds set the cubic forces' share, which says little of a loosely held atom.", "The carriers' medians are weighted by the heat that each mode carries, and that of the free path needn't be the product of the other two. These medians follow whichever modes still carry the heat, so more scattering can raise them.", "Branches are counted from the lowest at each wavevector.", "The phonons' mesh has 1,950 wavevectors, and a listed mode's share of the heat is that of all its equivalent wavevectors together. The modes nearest Γ also stand for the longer waves that the mesh misses, so their shares, and those of the lowest frequencies, depend on the mesh. The four-phonon rates are sampled at random, so the lifetime and share of a mode that is scattered mostly that way can be far off.", "Tunnelling between branches is in the conductivity, and is left out of the shares of the heat and of the medians.", "The 4f levels of Nd, which scatter phonons and hold heat in a real crystal, are left out.", "Hydrogen's zero-point motion is large, and its effect on the force constants is left out. In our test, r²SCAN gave LiH 1.5 times its measured conductivity, and NaH 3 times a pressed pellet's.", "Wavevectors q are in the reciprocal axes of the conventional cell.", "Our tests of these vibrations against measurement had no crystal with a partly filled 4f shell in the core.", "The remaining notes are on the crystal's structure and ground state.", "Nd is calculated as trivalent, with its 4f electrons held in the core, so their moment and levels are left out. Its PAW file is pslibrary's, regenerated with an added f projector that was set by agreement with VASP.", "The gap in r²SCAN is usually too narrow, but the 4f levels that are left out, above all Pr's and Tb's, can really lie inside a wide gap, and make the real one narrower still."], "caution": "Some of these results are doubtful; see the notes after them.", "structure": {"cell": {"a": 3.488, "b": 3.685, "c": 12.669}, "sites": [["Li", "2a", 0, 0, 0], ["Nd", "4i", 0, 0, 0.3642], ["O", "2d", 0.5, 0, 0.5], ["O", "4i", 0, 0, 0.176], ["H", "2b", 0, 0.5, 0.5]], "relaxed_in": "r²SCAN", "starting_structure": "a calculated one from the Materials Project"}, "values": {"conductivity_W_per_m_K": 5.5, "conductivity_by_axis_W_per_m_K": {"a": 5.8, "b": 5.5, "c": 5.2}, "isotopically_pure_conductivity_W_per_m_K": 5.6, "conductivity_in_100_nm_grains_W_per_m_K": 3.9, "conductivity_by_axis_within_one_100_nm_grain_W_per_m_K": {"a": 4.1, "b": 4.0, "c": 3.5}, "frequency_below_which_heat_is_carried_in_100_nm_grains_cm-1": {"50%": 108, "90%": 466}, "percent_of_heat_by_the_lowest_three_branches_in_100_nm_grains": 54, "lattice_thermal_diffusivity_mm2_per_s": 2.1, "isochoric_heat_capacity_MJ_per_m3_K": 2.6, "heat_carriers": {"median_free_path_nm": 25, "median_speed_km_per_s": 3.3, "median_lifetime_ps": 7.2, "percent_of_heat_capacity_that_carries_half_the_heat": 0.73}, "frequency_below_which_heat_is_carried_cm-1": {"50%": 67, "90%": 392}, "percent_of_heat_by_frequency_cm-1": {"0 to 100": 62, "100 to 200": 20, "200 to 300": 4, "300 to 400": 4, "400 to 500": 5, "500 to 600": 3, "over 600": 2}, "percent_of_heat_by_branch": {"1": 16, "2": 31, "3": 21, "4": 4, "5": 9, "6": 3, "7 to 21": 17}, "modes_that_carry_the_most_heat": [{"branch": 3, "at": "q = (1/15, 0, 0)", "equivalent_wavevectors": 2, "frequency_cm-1": 42, "speed_km_per_s": 6.5, "lifetime_ps": 35, "percent_of_heat": 2.9}, {"branch": 2, "at": "q = (0, 1/13, 0)", "equivalent_wavevectors": 2, "frequency_cm-1": 26, "speed_km_per_s": 3.7, "lifetime_ps": 90, "percent_of_heat": 2.7}, {"branch": 2, "at": "q = (0, 0, 1/5)", "equivalent_wavevectors": 2, "frequency_cm-1": 20, "speed_km_per_s": 3.7, "lifetime_ps": 140, "percent_of_heat": 2.7}, {"branch": 3, "at": "q = (1/15, 0, 1/5)", "equivalent_wavevectors": 4, "frequency_cm-1": 52, "speed_km_per_s": 6.1, "lifetime_ps": 22, "percent_of_heat": 2.6}, {"branch": 2, "at": "q = (1/15, 1/13, 1/5)", "equivalent_wavevectors": 8, "frequency_cm-1": 42, "speed_km_per_s": 3.8, "lifetime_ps": 27, "percent_of_heat": 2.4}, {"branch": 3, "at": "q = (0, 1/13, 1/5)", "equivalent_wavevectors": 4, "frequency_cm-1": 55, "speed_km_per_s": 6.0, "lifetime_ps": 18, "percent_of_heat": 2.2}, {"branch": 1, "at": "q = (0, 0, 1/5)", "equivalent_wavevectors": 2, "frequency_cm-1": 18, "speed_km_per_s": 3.3, "lifetime_ps": 130, "percent_of_heat": 2.1}, {"branch": 1, "at": "q = (1/15, 1/13, 0)", "equivalent_wavevectors": 4, "frequency_cm-1": 34, "speed_km_per_s": 3.5, "lifetime_ps": 46, "percent_of_heat": 1.9}], "heat_capacity_weighted_anharmonic_linewidth_percent_of_frequency": 6.2, "that_linewidth_without_four_phonon_scattering_percent": 2.8, "cubic_forces_at_classical_thermal_displacements_percent_of_harmonic": 14, "four_phonon_percent_of_heat_carrying_phonons_scattering": 22, "tunnelling_percent_of_conductivity": 7}, "ground_state": {"method": "r²SCAN", "program": "our DFT code", "energy_above_hull_meV_per_atom": 0, "magnetic_order_without_4f_moments": "none"}, "notes_on_the_results": {"notes": ["The isotopes' scattering is by Tamura's formula, with each atom's density of modes from our own sum over 47,619 wavevectors, in place of phono3py's widths.", "The four-phonon rates are our own sum of the golden rule. Beside the quartic constants, their amplitude has the cubic ones in second order, which cancel much of the quartic term where stiff bonds swing. Here four-phonon scattering still gives much of the mean linewidth. Small errors in the fitted constants can spoil that cancellation, so the linewidth may be too high, and the conductivity too low.", "Resonances, which the three-phonon rates already count, are subtracted from the four-phonon ones, and a rate that then falls below zero is set to zero.", "The conductivity would be 38% higher without four-phonon scattering, and unchanged in the relaxation-time approximation.", "Our own correction for the longest sound waves, which phono3py's mesh samples poorly, gives 12% of the conductivity.", "The grains' walls are taken to scatter every phonon. The conductivity in grains includes 0.39 W/(m K) of tunnelling, which was calculated again with the walls' scattering added to the modes' widths. The values by axis within one grain include tunnelling.", "Tunnelling isn't calculated again for the mean values without four-phonon scattering and with one isotope of each element, but is held at 0.39 W/(m K).", "By the fitted force constants, the lowest optical mode at Γ is 100 cm⁻¹, moving the atoms mostly along b, with 100% of its kinetic energy on Nd; and the lowest mode of the waves that double the cell, at the zone-boundary point q = (0, 0, 1), is 72 cm⁻¹, moving the atoms mostly along a, with 93% of its kinetic energy on Nd. A mode can be low because its atoms are heavy, so these shares needn't show which atom is held most loosely.", "At 300 K its phonons are strongly damped. Heat then also shifts their frequencies, which is left out, and can change the value by a third or more.", "A separate calculation of its harmonic spectrum, by frozen waves, found no imaginary mode at its own wavevectors."]}, "run_times": {"this_property": ["Drawing of randomly displaced supercells: 1 s on 4 vCPUs (Intel Xeon).", "Our DFT code, r²SCAN single point, 152 runs: from 6 s (21 atoms, 12 k-points) to 25 s (35 atoms, 16 k-points) on 4 vCPUs (AMD EPYC), summing to 31 min.", "Our DFT code, r²SCAN DFPT permittivity and Born charges with their ground state (7 atoms, 144 k-points, 192-point k-mesh for the field's response in a reduced basis, 448-point k-mesh for the sum of the electric susceptibility): 1.8 min on 4 vCPUs (AMD EPYC).", "phono3py and our own script, phonon Boltzmann transport with three-phonon scattering and randomly sampled four-phonon processes, after a fit of force constants to given forces (7 atoms, 1,950 three-phonon q-points): 13 min on 16 vCPUs (AMD EPYC).", "Together these used 5.7 vCPU-hours."]}}